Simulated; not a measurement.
{"formula": "BaCa3Ni", "space_group": "Pmn2_1", "property": "optical response and colour of a metal", "method": {"name": "r²SCAN+rVV10", "program": "dft", "known_error": "In our tests on 21 metals, its reflectance near 633 nm missed the measured one by 4 percentage points in the median, but by 19 to 28 in copper, TiN and AuAl₂, and in an earlier test by 38 in VN."}, "notes": ["The spectrum is that of independent particles, without local fields or spin–orbit coupling. The free electrons' damping isn't calculated, but taken as 0.1 eV. The transitions between bands are smeared by 0.1 eV, and their lifetimes, which would smooth peaks and dips, are left out.", "A reflectance is a flat surface's at normal incidence, and the colour is that of its mirror reflection in daylight. They and ε are means over polarisations. The film is free-standing and has that mean ε, and the sunlight is AM1.5G. The sphere is far smaller than the wavelength, and a value for a range is a mean over photon energy.", "Local fields would change ε most for light polarised perpendicular to its layers.", "The lowest plasmon is taken as the first energy at which ε₁ rises through zero with an ε₂ under 2, or under 5 if that zero is sharp. The strongest peak of energy loss can lie far higher."], "values": {"unscreened_plasma_energy_of_free_electrons_eV": 1.74, "least_unscreened_plasma_energy_over_polarisations_eV": 1.51, "polarisation_of_plasmon_and_onset": "along a", "lowest_plasmon_eV": 4.78, "interband_onset_eV": null, "width_of_clear_window_above_plasmon_eV": 0.0, "reflectance_percent": {"450 nm": 57, "550 nm": 61, "633 nm": 62, "650 nm": 61}, "permittivity_at_633_nm": {"ε1": -7.5, "ε2": 10}, "interband_ε2": {"0.5 eV": 66, "0.75 eV": 48, "1 eV": 30, "1.25 eV": 23, "1.5 eV": 15, "2 eV": 9.9, "3 eV": 3.6, "5 eV": 1.9}, "plasmonic_quality_−ε1/ε2_at_633_nm": 0.72, "colour_CIELAB": {"L*": 82, "a*": 0, "b*": 3, "C*": 3}, "sunlight_absorbed_by_an_opaque_piece_percent": 37, "daylight_through_a_10_nm_film_percent": 45, "width_of_hyperbolic_range_eV": 0.0, "absorption_of_a_small_sphere_in_water_um2_per_um3": {"400 to 700 nm": 44, "700 to 1350 nm": 7.2}, "mean_interband_ε2_from_800_to_2500_nm": 34}, "structure": {"cell": {"a": 8.114, "b": 7.021, "c": 6.677}, "sites": [["Ba", "2a", 0, 0.167, 0], ["Ca", "2a", 0, 0.8128, 0.4873], ["Ca", "4b", 0.2492, 0.3453, 0.4916], ["Ni", "2a", 0, 0.5062, 0.2436]], "relaxed_in": "r²SCAN+rVV10", "starting_structure": "a calculated one from the Alexandria database"}, "ground_state": {"method": "r²SCAN+rVV10", "program": "dft", "energy_above_hull_meV_per_atom": 54, "magnetic_order": "none"}, "notes_on_the_results": {"notes": ["The free electrons' plasma energy is 1.74 eV (1.9 along a, 1.5 along b and 1.8 along c). The plasmon is given for light polarised along a, where the crystal conducts best. With the transitions between bands, the lowest plasmon lies at 4.78 eV, where that polarisation's ε₁ rises through zero and ε₂, with the free electrons' part, is 1.6. By axis, the lowest plasmons are: 4.78 eV along a, none under 8 eV along b and 5.09 eV (a zero at 0.13 eV is too damped) along c.", "Up to 8 eV, the mean ε₂ of the transitions between bands has a local peak of 2.4 at 5.8 eV. For light polarised along a, the ε₂ of the transitions between bands is already over 1 at 0.3 eV, the lowest energy that is looked at, so no onset is given. It is over 1 at the plasmon, so no clear window, in which it would stay under 1, opens there.", "At 633 nm, depending on the polarisation, it reflects 63% along a, 63% along b and 59% along c, a contrast of 5 points by the unrounded values.", "Between 0.5 and 5 eV, a small sphere of it in water absorbs with its most prominent peak at 3.52 eV, where its cross-section for each volume is 120 μm² per μm³ and ε is −2.8 + 2.5i for the polarisation that absorbs most. The sphere's plasmon needs ε₁ near −3.5 and a small ε₂.", "From 4.78 eV to 5.85 eV, ε₁ is negative for one polarisation and positive for another, and that is the widest of several such stretches. But to count as hyperbolic it has to be larger in size than ε₂ in both, and no such range is 0.05 eV wide. Within that stretch it comes nearest at 5.34 eV, where ε is 0.29 + 2.1i along a, −0.34 + 1.8i along b and 0.37 + 2.0i along c."]}, "run_times": {"this_property": ["r²SCAN+rVV10 single point with independent-particle optics (10 atoms, 160 k-points, 80-point k-mesh for the optics, 209 bands, k·p interpolation between the k-points): 4.9 min on 4 vCPUs (Intel Xeon)."]}}